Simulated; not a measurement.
{"formula": "SrSiN2", "space_group": "P2_1/c", "property": "orbital make-up of the electronic states", "method": {"name": "r²SCAN, with Löwdin's projections of the states", "program": "our DFT code", "known_error": "In our tests on 61 crystals, our DFT code and VASP agreed within 0.05 eV on a centre and 1 point on a share nine times in ten, but another choice of orbitals often changes a share by 10 to 60% of itself, and typically moves a centre by 0.1 eV, or by 0.3 for an early metal's d and 0.7 for a metal's p."}, "notes": ["Our DFT code projects the states on free atoms' orbitals, made orthogonal by Löwdin's method, and our own script averages over energy, so counts and shares are approximate.", "A shell's centre is the mean energy of the middle 80% of its filled states, over all its element's atoms, and its marks are the means around their 10% and 90% points. Its count includes its share of the bonds, so a formally empty shell has one too.", "What a shell has below the lowest energy that is counted, as in the 2s bands of N, O and F, is left out, so its count can be short.", "Energies are from the valence-band top, and states are counted down to −12 eV. A shell may have gaps between its marks, so its centre is a mean and needn't be a level. Weight in a distant band can pull a mark far out, and the centre too.", "The shares of the highest filled and the lowest empty state are means over any states that are degenerate with them. Those within 0.3 eV can differ, since a flatter band nearby can outweigh that state.", "The rest of the states lies in shells that aren't named, such as most elements' outer s, or in no orbital, as between the atoms. At the lowest empty state it is so large that the named shells are a poor description. Most metals' empty p shells aren't projected on, so their neighbours' counts and shares take in part of that weight.", "The empty d shell of Sr is projected on for the shares, and not for the counts.", "The d shell of Sr is wide enough to take in part of the neighbours' states, so its weight in the filled states can be too high.", "The remaining notes are on the crystal's structure and ground state.", "The gap in r²SCAN is typically 20 to 30% too narrow, by our tests."], "values": {"filled_shells": {"Si 3p": {"electrons_per_atom": 1.1, "centre_eV": -4.41, "lower_mark_eV": -6.4, "upper_mark_eV": -2.4}, "N 2p": {"electrons_per_atom": 4.6, "centre_eV": -2.66, "lower_mark_eV": -5.9, "upper_mark_eV": -0.8}}, "shares_within_0.3_eV_of_the_valence_band_top_percent": {"N 2p": 90, "Sr 4d": 6, "Si 3p": 1, "the rest": 3}, "shares_within_0.3_eV_of_the_conduction_band_bottom_percent": {"Sr 4d": 59, "N 2p": 9, "Si 3p": 6, "the rest": 26}, "shares_of_the_highest_filled_state_percent": {"N 2p": 92, "Sr 4d": 5, "Si 3p": 1, "the rest": 2}, "shares_of_the_lowest_empty_state_percent": {"Sr 4d": 23, "N 2p": 2, "Si 3p": 1, "the rest": 73}}, "structure": {"cell": {"a": 5.994, "b": 7.274, "c": 5.509, "beta": 113.49}, "sites": [["Sr", "4e", 0.1617, 0.0707, 0.3241], ["Si", "4e", 0.3926, 0.6413, 0.4343], ["N", "4e", 0.282, 0.7274, 0.1188], ["N", "4e", 0.2932, 0.0899, 0.9162]], "relaxed_in": "r²SCAN", "starting_structure": "a measured one from the Crystallography Open Database"}, "ground_state": {"method": "r²SCAN", "program": "our DFT code", "energy_above_hull_meV_per_atom": 0, "magnetic_order": "none"}, "run_times": {"this_property": ["Our DFT code, r²SCAN single point with density of states, 2 runs (16 atoms, 100 k-points, 880-point k-mesh for the density of states): 16 to 19 s each on 16 vCPUs (AMD EPYC).", "Of these, the runs added for the analysis of the shells used 4.3 vCPU-minutes.", "Of these, the runs added for the analysis of the band edges used 5.1 vCPU-minutes."]}}